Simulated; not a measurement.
{"formula": "NbMo4", "space_group": "C2/m", "property": "optical response and colour of a metal", "method": {"name": "r²SCAN", "program": "dft", "known_error": "In our tests on 21 metals, its reflectance near 633 nm missed the measured one by 4 percentage points in the median, but by 19 to 28 in copper, TiN and AuAl₂, and in an earlier test by 38 in VN."}, "notes": ["The spectrum is that of independent particles, without local fields or spin–orbit coupling. The free electrons' damping isn't calculated, but taken as 0.1 eV. The transitions between bands are smeared by 0.1 eV, and their lifetimes, which would smooth peaks and dips, are left out.", "A reflectance is a flat surface's at normal incidence, and the colour is that of its mirror reflection in daylight. They and ε are means over polarisations. The film is free-standing and has that mean ε, and the sunlight is AM1.5G. The sphere is far smaller than the wavelength, and a value for a range is a mean over photon energy.", "The lowest plasmon is taken as the first energy at which ε₁ rises through zero with an ε₂ under 2, or under 5 if that zero is sharp. The strongest peak of energy loss can lie far higher. Over 8 eV ε₁ often grazes zero, so the plasmon can be many eV wide, and another zero could have counted. Its energy hasn't been tested against measurement."], "structure": {"cell": {"a": 13.07, "b": 4.491, "c": 2.76, "beta": 97.99}, "sites": [["Nb", "2a", 0, 0, 0], ["Mo", "4i", 0.2012, 0, 0.7964], ["Mo", "4i", 0.3978, 0, 0.5977]], "relaxed_in": "r²SCAN", "starting_structure": "a calculated one from the Alexandria database"}, "values": {"unscreened_plasma_energy_of_free_electrons_eV": 7.79, "least_unscreened_plasma_energy_over_polarisations_eV": 7.73, "polarisation_of_plasmon_and_onset": "none, as they are those of the mean ε", "lowest_plasmon_eV": 11.18, "interband_onset_eV": null, "reflectance_percent": {"450 nm": 60, "550 nm": 60, "633 nm": 60, "650 nm": 60}, "permittivity_at_633_nm": {"ε1": -0.74, "ε2": 29}, "interband_ε2": {"0.5 eV": 33, "0.75 eV": 24, "1 eV": 32, "1.25 eV": 35, "1.5 eV": 34, "2 eV": 28, "3 eV": 22, "5 eV": 20}, "plasmonic_quality_−ε1/ε2_at_633_nm": 0.03, "colour_CIELAB": {"L*": 82, "a*": -1, "b*": 0, "C*": 1}, "sunlight_absorbed_by_an_opaque_piece_percent": 33, "daylight_through_a_10_nm_film_percent": 14, "width_of_hyperbolic_range_eV": 0.0, "absorption_of_a_small_sphere_in_water_um2_per_um3": {"400 to 700 nm": 9.8, "700 to 1350 nm": 3.8}, "mean_interband_ε2_from_800_to_2500_nm": 31}, "ground_state": {"method": "r²SCAN", "program": "dft", "energy_above_hull_meV_per_atom": 14, "magnetic_order": "none"}, "notes_on_the_results": {"notes": ["The free electrons' plasma energy is 7.79 eV (7.9 at 26° from c, 7.7 along b and 7.7 at 18° from a). The mean ε₁ first rises through zero at 2.02 eV, but with an ε₂ of 29 that is too damped to count as a plasmon. The lowest zero that is sharp, or has little loss, is the plasmon at 11.18 eV.", "Up to 8 eV, the mean ε₂ of the transitions between bands has a local peak of 35 at 1.2 eV. It is already over 1 at 0.3 eV, the lowest energy that is looked at, so no onset is given. A clear window, in which it stays under 1 just above the plasmon, is looked for only where the plasmon lies under 5 eV.", "At 633 nm, by axis, ε is −1.4 + 29i perpendicular to the bc plane, −0.98 + 28i along b and 0.21 + 29i along c.", "The absorption of a small sphere of it in water has no strong, clear peak between 0.5 and 5 eV, but rises to 22 μm² per μm³ by 5 eV. The sphere's plasmon needs ε₁ near −3.5 and a small ε₂.", "From 3.18 eV to 4.00 eV, ε₁ is negative for one polarisation and positive for another, and that is the widest of several such stretches. But to count as hyperbolic it has to be larger in size than ε₂ in both, and no such range is 0.05 eV wide. Within that stretch it comes nearest at 3.32 eV, where ε is −1.6 + 21i perpendicular to the ab plane and 1.6 + 21i along b."]}, "run_times": {"this_property": ["r²SCAN single point with independent-particle optics (5 atoms, 780 k-points, 50 empty bands): 21 min on 4 vCPUs (AMD EPYC)."]}}